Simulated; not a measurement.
{"formula": "TlAgOsCl6", "space_group": "C2", "property": "band gap", "method": {"name": "HSE06, without phonons or spin–orbit coupling", "program": "dft", "known_error": "In our one test on a magnet of a 4d or 5d metal HSE06's gap was about 2 eV wider than the measured one, and in 44 magnetic insulators of 3d metals it missed by 0.7 eV on average."}, "notes": ["Whether the gap is direct is judged in the zone of the magnetic cell, which is twice as large as the crystal's primitive cell and folds its bands.", "Spin–orbit coupling, which is left out, may change this gap.", "The remaining notes are on the crystal's structure and ground state.", "The magnetic orders were compared without spin–orbit coupling, which is strong on Os, and can change which is lowest.", "r²SCAN+rVV10 can choose the wrong magnetic order, or give one to a crystal that really has none."], "caution": "The crystal's structure or ground state is in some doubt; see the notes after the results.", "values": {"band_gap_eV": 1.42, "gap_type": "direct", "least_direct_gap_eV": 1.42, "band_gap_with_spin_orbit_eV": null}, "structure": {"cell": {"a": 7.227, "b": 10.62, "c": 6.337, "beta": 94.36}, "sites": [["Tl", "2a", 0, 0, 0], ["Ag", "2b", 0, 0.7212, 0.5], ["Os", "2b", 0, 0.3442, 0.5], ["Cl", "4c", 0.1434, 0.5037, 0.7042], ["Cl", "4c", 0.1685, 0.1952, 0.7048], ["Cl", "4c", 0.2373, 0.3363, 0.2664]], "relaxed_in": "r²SCAN+rVV10", "starting_structure": "a calculated one from the Alexandria database"}, "ground_state": {"method": "r²SCAN+rVV10", "program": "dft", "energy_above_hull_meV_per_atom": 69, "band_gap_eV": 0.34, "band_gap_with_spin_orbit_eV": 0.29, "magnetic_order": "antiferromagnetic"}, "notes_on_the_results": {"notes": ["HSE06 with spin–orbit coupling isn't set up here for magnets. The change that the coupling makes in r²SCAN+rVV10 would leave a gap of 1.37 eV, but what it does to this partly filled shell there needn't hold in HSE06.", "The remaining notes are on the crystal's structure and ground state.", "The crystal's relaxation began in space group P312 with 9 atoms in the primitive cell, and didn't keep that symmetry.", "Against the structure on which the magnetic orders were first compared, the lowest one's relaxation strains the crystal by up to 9.4% and shifts atoms by up to 0.46 Å."]}, "run_times": {"this_property": ["HSE06 single point with band energies (18 atoms, 18 k-points, bands at 7 k-points, spin-polarised): 2.1 min on 16 vCPUs (Intel Xeon)."]}}